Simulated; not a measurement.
{"formula": "ScPSe3S", "space_group": "P-1", "property": "point defect", "of": {"defect": "Cr on Sc's site"}, "method": {"name": "r²SCAN+rVV10 supercell at one k-point, searched from several starting structures in PBEsol, corrected for its size, and set against HSE06's band edges", "program": "VASP 6.6.1, with our DFT code for the band edges and the permittivity, and pydefect 0.10.1 for the correction", "known_error": "Twenty-nine levels of Ti to Cu, nearly all in tetrahedral semiconductors, were 0.2 eV from measured ones on average, but both in gaps of over 3.5 eV were 0.8 too high; formation energies were 0.5 eV off for Schottky and Frenkel pairs, nearly all in halides, and a like calculation of neutral oxygen vacancies was 0.8 eV off."}, "notes": ["Charges from +3 to −1 were calculated, in a supercell of 48 atoms whose images lie 10.5 Å apart. There, at one mean-value k-point, away from Γ, VASP relaxed 29 defect structures with PBEsol, and then, with r²SCAN+rVV10, the best at each charge that the defect held. A relaxation stops, often at its first step in the second functional, once it is predicted to gain under 4 meV more in the first or 8 meV in the second, and that gain is counted. One that runs out of steps may have up to 50 meV left. The size correction (after Kumagai and Oba) uses a static permittivity of 5.7 to 13.4 by axis.", "The remaining notes are on the crystal's structure and ground state.", "The gap in r²SCAN+rVV10 is typically 20 to 30% too narrow, by our tests."], "caution": "Some of these results are doubtful; see the notes after them.", "structure": {"cell": {"a": 6.499, "b": 6.728, "c": 6.955, "alpha": 84.63, "beta": 89.45, "gamma": 78.54}, "sites": [["Sc", "2i", 0.2114, 0.1869, 0.0653], ["P", "2i", 0.3133, 0.7764, 0.8094], ["Se", "2i", 0.0642, 0.0531, 0.7401], ["Se", "2i", 0.119, 0.5439, 0.787], ["Se", "2i", 0.4127, 0.2636, 0.374], ["S", "2i", 0.4138, 0.7886, 0.0874]], "relaxed_in": "r²SCAN+rVV10", "starting_structure": "a calculated one from the Open Quantum Materials Database"}, "values": {"host_band_gap_eV": 2.0, "stable_charges": [1, 0], "transition_levels": [{"charges": "+1/0", "above_valence_band_eV": 0.28, "below_conduction_band_eV": 1.72}], "formation_energy_with_fermi_level_at_valence_band_top_eV": {"+2": 0.69, "+1": 0.3, "0": 0.58}, "formation_energy_with_fermi_level_in_mid_gap_eV": 0.58, "growth_for_these_energies": {"favours_the_defect": "most", "chemical_potentials_from_elements_at_0_K_eV": {"Cr": -2.36, "Sc": -4.98}, "in_equilibrium_with": ["solid ScPSe₄ (structure by analogy)", "solid CrPSe₄ (structure by analogy)"]}, "unpaired_electrons": {"+1": null, "0": 3}, "capture_of_a_carrier": {"charge_before": 1, "captures": "electron", "zero_phonon_line_eV": 1.72, "relaxation_energy_eV": 0.78, "mean_phonon_energy_meV": 21, "huang_rhys_factor": null, "classical_barrier_to_nonradiative_capture_eV": 0.29, "emission_peak_if_radiative_eV": 0.94, "emission_width_at_300_K_eV": 0.49}}, "ground_state": {"method": "r²SCAN+rVV10", "program": "our DFT code", "energy_above_hull_meV_per_atom": 5, "magnetic_order": "none"}, "notes_on_the_results": {"notes": ["Aligned by the mean electrostatic potential, HSE06's valence-band top lies 0.27 eV below r²SCAN+rVV10's, and its conduction-band bottom 0.31 eV above r²SCAN+rVV10's, whose gap is 1.42 eV with the supercell's settings. Unless it is said below, a deep level stays put while those edges move, so its depth changes by that edge's shift.", "At a charge of +1, with two unpaired electrons and 78% of the atoms' spin on one Cr, it has 2 S at 2.50 to 2.53 Å and 5 Se at 2.54 to 2.70 Å, where Sc had 5 Se at 2.67 to 2.91 Å and 2 S at 2.68 to 2.73 Å. At a charge of 0, with three unpaired electrons and 90% of the atoms' spin on one Cr, it has 2 S at 2.45 to 2.54 Å and 4 Se at 2.56 to 2.64 Å, where Sc had 5 Se at 2.67 to 2.91 Å and 2 S at 2.68 to 2.73 Å (of which 1 Se is now 3.80 Å away), and lies 0.5 Å off the site.", "These energies put the crystal 5 meV per atom above its competing phases of other formulas, which is within the functional's error, so it is taken as level with them, which narrows the chemical potentials' range or fixes them.", "At a charge of +1 the defect can capture an electron from the conduction-band bottom, which frees 1.72 eV. The atoms then move, by 11.7 amu^½ Å in mass-weighted distance, and give 0.78 eV to phonons, so the emission peaks at 0.94 eV. Of that relaxation, 0.07 eV is the correction for the cell's size, mostly for the ions' polarisation beyond it. The motion and its forces are only those within the cell. By the forces that set off that motion, the phonons' mean energy is 21 meV, and so the Huang–Rhys factor is 37. That makes the band 0.30 eV wide at half its height in the cold, and 0.49 eV at 300 K. The two states' parabolas cross 0.29 eV up, which is the classical barrier to capture without light. Any error in HSE06's gap passes into these energies. Stiff modes rule the phonons' mean energy, and far softer ones the atoms' motion, so that Huang–Rhys factor can't be trusted. This isn't the light of a transition within Cr's own d or f shells, which wasn't calculated. In our tests in GaN, this method's emission peaks were 0.15 to 0.9 eV too low.", "Where Cr has a partly filled d or f shell, its levels are less sure, since r²SCAN misplaces such a shell. The spin isn't settled, since with four unpaired electrons the charge of +1 lies only about 0.01 eV higher than with two.", "With the Fermi level at the valence-band top, the formation energy is 1.84 eV at a charge of +3 and 4.40 eV at −1. By these runs those charges are never stable, and in a larger cell the defect may not keep them.", "At a charge of +2, where it isn't stable, the last carriers may be the band's own, which only so small a cell holds near the defect. By this method, the last hole at a charge of +1 is bound hardly more deeply, if at all, than one that traps itself in the perfect crystal, which gains 0.16 eV with its self-interaction avoided. So it may belong or pass to the host, and that charge may not be stable. Only the nearest neighbours are listed, so longer bonds may be left out."]}, "run_times": {"this_property": ["Our DFT code, r²SCAN single point (12 atoms, 36 k-points): 13 s on 4 vCPUs (AMD EPYC).", "Our DFT code, r²SCAN single point (12 atoms, 144 k-points): 13 s on 16 vCPUs (AMD EPYC).", "Our DFT code, r²SCAN single point with band energies (12 atoms, 36 k-points, bands at 101 k-points): 11 s on 16 vCPUs (AMD EPYC).", "Our DFT code, r²SCAN single point with band energies (12 atoms, 36 k-points, bands at 22 k-points): 18 s on 4 vCPUs (AMD EPYC).", "Our DFT code, HSE06 single point with band energies (12 atoms, 60 k-points, bands at 2 k-points): 2.8 min on 32 vCPUs (Intel Xeon).", "Our DFT code, r²SCAN single point with band energies (12 atoms, 72 k-points, bands at 4 k-points): 15 s on 4 vCPUs (AMD EPYC).", "Our DFT code, r²SCAN DFPT Γ-point phonons, permittivity and Born charges with their ground state (12 atoms, 60 k-points, further k-points of its own for the field's response): 69 s on 16 vCPUs (AMD EPYC).", "pydefect, finite-size charge corrections, 33 runs: 2 to 3 s each on 4 vCPUs (AMD EPYC), summing to 75 s.", "Its runs, timed or not, include those on the perfect crystal, and any on an element, but not those behind its hull of competing phases."]}}